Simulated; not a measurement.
{"property": "adsorption energy", "adsorbate": "AlMe2Cl", "adsorbate_name": "chlorodimethylaluminium", "adsorbate_formula": "C2H6AlCl", "surface": "amorphous SiO₂ with 4.1 OH per nm²", "series": ["Adsorption of the methylaluminium chlorides on amorphous SiO₂ with 4.1 OH per nm², changing the number of Cl", "Adsorption of compounds of Al on amorphous SiO₂ with 4.1 OH per nm², changing the ligands", "Adsorption of AlMe2Cl on hydroxylated amorphous oxides, changing the oxide", "Adsorption of AlMe2Cl on hydroxylated SiO₂, changing its form and face", "Adsorption of AlMe2Cl on the metals, nitrides and oxides that meet in selective deposition, changing the surface", "Adsorption of AlMe2Cl on amorphous SiO₂, changing how the surface is ended"], "definition": "The energy of the slab with one adsorbate, less those of the relaxed clean slab and the free adsorbate, so that a negative one means binding. It has no zero-point, thermal or spin–orbit term.", "method": "Plane-wave PAW DFT, with a dipole correction and Gaussian smearing of 0.01 eV, extrapolated to none. r²SCAN+rVV10 relaxed the slabs at a cutoff of 570 eV with the Γ point. rev-vdW-DF2, RPBE-D3, HSE06-D3 and ωB97M-V are self-consistent single points on those structures, at 510 eV (570 for ωB97M-V). D3 is the dftd3 library's, with zero damping for RPBE and Becke–Johnson damping for HSE06. The free adsorbate is in a box, at Γ, relaxed from a conformer that the learned potential OrbMol chose. The DFT code's cutoffs are the middle of a smooth edge, and its single points have its search for lower electronic states. The slab's runs have no spin, and that with the adsorbate was tested for a magnetic state.", "slab": "The slab was cut from a glass that the learned potential PET-MAD-S 1.6 quenched from the melt, and that r²SCAN+rVV10 relaxed to zero stress. Its lower part is held, and the cut bonds there are capped with H or OH. That potential chose which silanols to condense, and annealed the top, and r²SCAN+rVV10 then chose among several forms. Its cell has 60 O, 29 Si and 12 H, and one adsorbate on one side, which is 0.69 per nm².", "search": "The learned potential PET-MAD with D3 and another learned potential proposed poses from 240 starts and 72 further moves. DFT took a few steps in 10 trials, and went on to relax 2. The search was for the whole molecule, and didn't look for its reactions, whose products may lie much lower. Starts were put in contact, so a barrier may lie between the gas and a structure here.", "known_errors": "Against 14 measured energies of small molecules on hydroxylated silica, r²SCAN+rVV10 failed our check. It missed them by 0.51 eV on average (95% of their mean), mostly binding too strongly, and changes between like cases by 0.30 eV (326%). The other methods' errors in the energies were 83% in rev-vdW-DF2, 78% in RPBE-D3, 101% in HSE06-D3 and 93% in ωB97M-V. All but one of those cases set a powder against the best site of a small patch of glass, which has deep hollows and strained Si. They leave out additions across a Si–O bond, by a rule made after the first results. On quartz, the one crystal, r²SCAN+rVV10's error was 5%. None of those adsorbates had Al or Cl. In 76 adsorptions of molecules on silicon and, less often, its oxide and nitride, mostly weak ones, the mean differences from our values corrected to CCSD(T) were 8% (0.05 eV) for r²SCAN+rVV10, 10% for rev-vdW-DF2, 12% for ωB97M-V, 15% for RPBE-D3 and 17% for HSE06-D3. In 70 random cases, two searches that were at least as thorough as this one differed by over 0.05 eV in five (by up to 1.2 eV, or about 50%), and in a sixth only one of them found a minimum with the molecule whole. So a lower structure is missed in a few per cent or more. In 25 cases, 1.3 to 2 times the area moved the energy by 0.02 eV on average (1%), and 0.19 at most. In 27 cases on nine crystalline faces, a slab half as thick again moved it by 0.01 eV on average (1%) and 0.08 at most, but on rutile TiO₂(110) the thickness moved it by up to 0.3 eV (12%). ", "notes": ["This is one patch of 1.5 nm² of one glass, whose sites differ from each other and from other patches'. It has strained small rings, and hollows about 5 Å deep.", "The energies count from a single molecule, but its vapour can be largely dimers or larger clusters, from which it would bind less strongly.", "The energies here count from a higher, metastable form."], "adsorption_energy_eV": {"r²SCAN+rVV10": -1.57, "rev-vdW-DF2": -1.37, "RPBE-D3": -1.27, "HSE06-D3": -1.54, "ωB97M-V": -1.5}, "agreement": "The 5 functionals agree on the sign. They span 0.30 eV, or 19% of r²SCAN+rVV10's value.", "the_same_from_half_of_[AlMe2Cl]2_eV": {"r²SCAN+rVV10": -0.85, "rev-vdW-DF2": -0.73, "RPBE-D3": -0.69, "HSE06-D3": -0.84, "ωB97M-V": -0.82}, "log10_of_the_desorption_rate_per_s": {"about": "Only an estimate, which takes the binding energy for the barrier. Its prefactor of 1e16 per second is assumed, and could be off by two or three powers of ten. Each 0.1 eV of error in the energy is about another, and r²SCAN+rVV10 mostly binds too strongly, so the true rate is probably higher, and may lie outside the range. A reaction may come first.", "150 °C": {"r²SCAN+rVV10": -3, "range_over_the_functionals": [-3, 1]}, "300 °C": {"r²SCAN+rVV10": 2, "range_over_the_functionals": [2, 5]}}, "in_r²SCAN+rVV10": {"geometry": {"about": "A bond here is a distance within 0.4 Å of the sum of two covalent radii, or 0.3 Å with H.", "binding": "Its Al is bonded to 1 O of the surface. It accepts 1 hydrogen bond.", "bonds_to_the_surface": {"adsorbate Al (which had bonds to 2 C and 1 Cl) to surface O (which had bonds to 1 H and 1 Si)": {"ang": [1.93], "bond_index_ICOBI": [0.38]}}, "hydrogen_bonds_ang": [{"surface O–H···Cl": 2.2}], "height_of_its_lowest_Cl_over_the_outermost_O_ang": 1.63, "its_most_changed_bonds_free_and_adsorbed_ang": {"Al–Cl": [[2.112, 2.226]], "Al–C": [[1.937, 1.948], [1.937, 1.943]]}, "angles_free_and_adsorbed_deg": {"at its bonded Al": [[116.4, 116.5, 127.1], [109.8, 111.5, 125.7]]}, "largest_move_in_the_slab_but_for_H_ang": {"O": 0.23}, "shortest_distance_to_its_periodic_images_ang": 7.34}, "parts_of_the_energy_eV": {"straining_the_slab": 0.25, "straining_the_adsorbate": 0.36, "joining_the_two_in_those_shapes": -2.18}, "rVV10's_term_within_the_whole_eV": -0.23, "bader_charges_e": {"net_on_the_adsorbate's_atoms": 0.04, "at_its_closest_bonds_before_and_after": {"adsorbate Al (which had bonds to 2 C and 1 Cl)": [2.36, 2.43], "surface O (which had bonds to 1 H and 1 Si)": [-1.49, -1.57]}}, "dipole_of_the_free_adsorbate_debye": 2.09, "shift_of_the_vacuum_level_on_adsorption_eV": 0.47, "structure": {"about": "In Å, from the slab's nearest atom, with z along the outward normal.", "cell_ang": [[12.048, 0.0, 0.0], [-0.184, 12.041, 0.0], [0.0, 0.0, 32.0]], "adsorbate": ["Al 0.49 -0.43 1.82", "C 0.23 -2.35 1.96", "H 0.83 -2.93 1.25", "H -0.82 -2.64 1.82", "H 0.51 -2.70 2.96", "C -0.42 0.92 2.88", "H -1.51 0.76 2.90", "H -0.25 1.93 2.50", "H -0.09 0.92 3.92", "Cl 2.65 0.09 1.63"], "nearest_atoms_of_the_slab": ["O 0.00 0.00 0.00", "H 3.61 -1.45 0.40", "H 0.28 0.96 -0.23", "H 1.91 2.08 -0.14", "O 1.41 -1.87 -1.31", "O -1.12 -2.08 -1.17", "H 4.45 2.19 0.30", "O -0.04 -4.60 -1.23", "O 3.87 -2.09 -0.29", "H 0.86 -4.45 -1.55", "Si 0.05 -1.00 -1.30", "O 3.74 2.52 -0.27", "O 1.03 2.22 -0.53", "Si -1.21 -3.59 -1.72", "Si 2.98 -2.16 -1.61", "O -2.60 -4.18 -1.16"]}}, "orbital_levels_from_the_vacuum_eV": {"about": "A thin slab's edges differ from a thick crystal's, and may be those of either face. An empty level within 1.2 eV of the vacuum is left out.", "r²SCAN+rVV10": {"clean_slab_over_the_whole_zone": {"highest_filled": -8.15, "lowest_empty": -1.94}, "free_adsorbate": {"highest_filled": -6.88}, "with_the_adsorbate_on_the_mesh": {"highest_filled": -6.67, "lowest_empty": -2.36, "shares_of_those_on_the_adsorbate": [0.98, 0.01]}}, "HSE06": {"clean_slab_over_the_whole_zone": {"highest_filled": -9.09, "lowest_empty": -1.75}, "free_adsorbate": {"highest_filled": -7.51}, "with_the_adsorbate_on_the_mesh": {"highest_filled": -7.3, "lowest_empty": -2.15, "shares_of_those_on_the_adsorbate": [0.98, 0.01]}}}, "runs_below": "They are those on the slab with its adsorbate, and any that ran out of memory. The references' had like inputs, and are left out with their warnings. The first steps were stopped after six on purpose, which the DFT code can call a failure.", "run_times": ["relaxations with a learned potential, and not DFT, 2 runs (111 atoms): 1 to 41 s each on one shared H100.", "anneals by molecular dynamics, and relaxations with a learned potential, and not DFT (111 atoms): 42 s on one shared H100.", "search for poses with the learned potential PET-MAD-S 1.6.0 and D3 (111 atoms): 904 s on 16 vCPUs (Intel Xeon).", "r²SCAN+rVV10 first steps from several poses in the DFT code, 3 runs (111 atoms): 170 to 232 s each on 8 vCPUs (AMD EPYC).", "r²SCAN+rVV10 relaxation, 2 runs (111 atoms): 133 to 182 s each on 8 vCPUs (AMD EPYC).", "run in the DFT code that needed more memory, 2 runs: 62 to 79 s each on 8 vCPUs (AMD EPYC).", "r²SCAN+rVV10 single point (111 atoms): 86 s on 16 vCPUs (AMD EPYC).", "rev-vdW-DF2 and RPBE single points (111 atoms): 30 s on 8 vCPUs (AMD EPYC).", "HSE06 single point (111 atoms): 16 s on one H200.", "ωB97M-V single point (111 atoms): 21 s on one H100."]}